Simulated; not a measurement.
{"formula": "HfVGa", "space_group": "Imma", "property": "magnetocrystalline anisotropy and orbital moments", "method": {"name": "r²SCAN with spin–orbit coupling, in the projected form, by second variation, summed by tetrahedra, without the spins' canting", "program": "dft", "known_error": "On 20 ferromagnetic metals in our tests, given their measured structures and orders, it had the measured easy direction for 16 and the anisotropy constant within a factor of two for 10, but another order can reverse its sign. r²SCAN has no unique form for spins that can tilt. On 60 random magnets with small cells, in the DFT code but with smearing, older PAW data and coarser k-meshes, the spin–orbit part in its multicollinear form, which we trust less, differed from the projected form's by a median of 21%, and had the other sign for 6."}, "notes": ["With so heavy an element, second variation can be a third off a self-consistent result.", "The anisotropy is for 0 K, and includes the dipolar energy. We haven't tested the orbital moments against measurements.", "The remaining notes are on the crystal's structure and ground state.", "r²SCAN can give a metal moments that are too large, or that the real one lacks, and can choose the wrong order.", "r²SCAN's large moments on V made several metals' volumes over 5% too large in our tests."], "caution": "The crystal's structure or ground state is in some doubt; see the notes after the results.", "structure": {"cell": {"a": 5.162, "b": 5.258, "c": 7.463}, "sites": [["Hf", "4e", 0, 0.25, 0.6144], ["V", "4c", 0.25, 0.25, 0.25], ["Ga", "4a", 0, 0, 0]], "relaxed_in": "r²SCAN", "starting_structure": "a calculated one from the Alexandria database"}, "values": {"anisotropy_constant_MJ_per_m3": 0.99, "anisotropy_energy_meV_per_magnetic_atom": 0.31, "easy_axis": "b", "hard_axis": "c", "direction_is_clear_of_the_k_point_error": true, "spin_magnetisation_T": 0.07, "orbital_moments_μB": {"spins along b": {"Hf": -0.029, "V": -0.067}, "spins along a": {"Hf": -0.015, "V": -0.086}}}, "ground_state": {"method": "r²SCAN", "program": "dft", "energy_above_hull_meV_per_atom": 39, "magnetic_order": "ferrimagnetic"}, "notes_on_the_results": {"notes": ["In the calculated order, spins are opposed in all of the V–V pairs at 2.58 Å. The real crystal's pattern can be another.", "Spin–orbit coupling is added to the collinear state by second variation. In r²SCAN the spin moments within atomic spheres are Hf 0.15; V 1.62 and −1.58 μB.", "The easiest direction is b. Spins along a cost 0.313 meV per magnetic atom more, and along c, the hardest, 0.851. The barrier between the first two is K = 0.99 MJ/m³, to within about 0.14 from the k-points and how they are summed.", "In meV per magnetic atom, the energy along a less that along b is made of +0.266 from spin–orbit coupling in second variation with smearing, +0.015 from removing the smearing and +0.031 from the dipolar fields between the atoms (without a sample's shape). Half the change in each element's spin–orbit energy is Hf +0.286, V +0.006, Ga −0.040. That splits what two elements cause together equally between them, and would add up to the first part if second order were exact.", "Orbital moments are means over a site's atoms, projected on orthogonalised (Löwdin) atomic orbitals, in second variation, and positive where parallel to the atom's spin.", "The anisotropy field 2|K|/M would be 38.2 T and the hardness 17.12, but no field, magnetic hardness or energy product is given as a value where μ₀M is under 0.2 T.", "The dipolar part is summed over the spin density of the run without spin–orbit coupling. It leaves out each atom's field on itself, taking an atom to be all the points that lie nearest to it. With touching spheres as the atoms, it would be +0.036 meV per magnetic atom, in place of +0.031.", "In its projected form, r²SCAN sees the spin density only along the direction that is being tested, so a tilt of the spins away from that direction has no exchange field. Symmetry lets the spins cant when they lie along some of these directions. The projected form leaves out the energy of that canting, which can exceed the whole anisotropy, and reverse its sign.", "The finest k-mesh has 1,960 points. The directions' energies are summed on it by tetrahedra, which have no smearing but converge more slowly with the k-mesh. The density, the spin and orbital moments and the elements' shares have a Gaussian smearing of 0.1 eV. The PAW data and the cutoff, of 429 eV, are the defaults of the DFT code.", "The remaining notes are on the crystal's structure and ground state.", "Another structure of this formula, one built by analogy with a form of HfVSi, in space group P4/nmm, lies 24 meV per atom below the crystal.", "In its magnetic order, a distortion shifts atoms by up to 0.02 Å, which is averaged out in the structure that is given."]}, "run_times": {"this_property": ["r²SCAN single point (12 atoms, 245 k-points, spin-polarised): 60 s on 8 vCPUs (Intel Xeon).", "NumPy and SciPy, dipolar sum over the spin density: 9 s on 8 vCPUs (Intel Xeon).", "r²SCAN single point with force-theorem magnetic anisotropy, continued from the converged state (12 atoms, 245 k-points, 1,960-point k-mesh for the non-self-consistent bands, spin-polarised): 9.4 min on 8 vCPUs (Intel Xeon).", "Together these used 84 vCPU-minutes."]}}